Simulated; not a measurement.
{"material": "amorphous Al₇₆Ba₁₂Sr₁₂ oxynitride with 31% N", "family": "amorphous high-κ oxides", "design": {"base": "Al", "second": "Sr", "second_percent": 12, "third": "Ba", "third_percent": 12, "fourth": null, "fourth_percent": 0, "nitrogen": 31}, "nominal_atomic_percent": {"Al": 34.63, "Ba": 5.47, "N": 16.88, "O": 37.56, "Sr": 5.47}, "method": "One cell of this glass, which learned potentials quenched from the melt and DFT then relaxed. One cell's values scatter about the glass's. Springs kept the hot anions from pairing. So fast a quench leaves more disorder than a real glass has, and the composition may really crystallise or unmix. VASP then calculated the cells in r²SCAN+rVV10 at one k-point, without spin. A cell counts as relaxed if no force is over 0.15 eV/Å. A learned potential proposes how the ions follow a strain or a field, and directions in which it slides are pinned. That can leave one cell's modulus a fifth too high. The moduli are Voigt's averages, an upper bound. Neighbours are counted within 1.32 times the cation's usual distance to its three nearest anions, and their means are over the cations. The mean bond length averages each kind of bond's median. The formation energy is from the elements' crystals and molecules, whose runs had their own cutoff and k-meshes, with no correction. The electrons' responses are plain r²SCAN's. The spectrum is of independent electrons on a finer mesh, with the empty bands raised by HSE06's shift. Tauc's line is fitted where α is 30,000 to 200,000 per cm, and no gap is given where it ends well below the cells' lowest transitions. The index is at 633 nm, from ε∞ in a finite field, with that spectrum's dispersion.", "check_against_measurements": {"summary": "Against measurements on dense films and bulk glasses of oxides and oxynitrides, this method's mean error, and its root-mean-square error in a change, were: density 1% low and 5% (45 cases); Young's modulus 18% low and 21% (29 cases); index 1% high and 3% (34 cases); dielectric constant κ 3% low and 37% (76 cases); Tauc gap 13% low and 23% (31 cases, and 1 with no value). Over amorphous materials of all sorts, they were 1% high and 2% for 50 bond lengths, and 1% high and 13% for 53 coordination numbers. No formation energy or thermal conductivity was compared.", "properties": {"density": {"bar": "met", "least_change_taken_as_resolved": "12%"}, "Young's modulus": {"bar": "missed, with an error in a change of 21% (23% among films), against a bar of 11% and 64% for predicting no change", "least_change_taken_as_resolved": "26%"}, "refractive index": {"bar": "missed, with an error in a change of 4.1% among films, against a bar of 3.5% and 19% for predicting no change", "least_change_taken_as_resolved": "7%"}, "dielectric constant κ": {"bar": "missed, with an error in a change of 37% (45% among films), against a bar of 15% and 90% for predicting no change", "least_change_taken_as_resolved": "57%"}, "Tauc gap": {"bar": "missed, with an error in a change of 23%, against a bar of 9% and 39% for predicting no change", "least_change_taken_as_resolved": "26%"}, "mean bond length": {"bar": "missed, with an error in a change of 2.7% among films, against a bar of 2% and 22% for predicting no change", "least_change_taken_as_resolved": "4%"}, "mean coordination number": {"bar": "missed, with an error in a change of 13% (15% among films), against a bar of 10% and 69% for predicting no change", "least_change_taken_as_resolved": "17%"}}}, "atoms_in_the_cell": {"Al": 35, "Ba": 6, "N": 17, "O": 38, "Sr": 5}, "density_g_per_cm3": 3.581, "youngs_modulus_gpa": 103.168, "mean_coordination": 4.696, "mean_bond_length_angstrom": 2.14, "formation_energy_ev_per_atom": -2.569, "static_dielectric_constant": 9.535, "refractive_index": 1.821, "tauc_gap_ev": 3.909, "bulk_modulus_gpa": 85.926, "shear_modulus_gpa": 39.684, "electronic_dielectric_constant": 3.215, "hse06_gap_between_levels_at_gamma_ev": 3.187, "failures": [], "structure_from_the_learned_potential": {"cubic_cell_side_angstrom": 11.241, "positions_angstrom": {"Al": [[4.387, 8.378, 3.95], [1.622, 10.554, 8.851], [3.083, 3.886, 1.622], [3.318, 1.233, 2.905], [1.063, 5.113, 3.211], [5.501, 5.487, 7.851], [3.517, 1.221, 10.841], [7.246, 0.831, 6.402], [6.043, 10.919, 3.611], [9.16, 2.401, 7.249], [7.103, 3.844, 9.073], [2.198, 8.716, 6.502], [7.497, 7.465, 8.688], [0.351, 8.977, 11.173], [7.121, 3.904, 5.842], [2.098, 3.08, 4.67], [3.245, 5.961, 5.392], [9.418, 2.705, 9.801], [5.289, 5.401, 3.2], [9.092, 5.887, 7.125], [8.267, 8.336, 10.951], [3.306, 4.09, 9.837], [0.805, 1.906, 9.037], [10.553, 4.116, 5.153], [7.112, 10.483, 0.74], [9.411, 5.492, 10.238], [2.242, 9.664, 4.26], [6.983, 8.062, 2.501], [6.655, 0.84, 9.249], [0.453, 7.141, 5.282], [8.47, 0.779, 3.368], [2.324, 7.157, 2.429], [5.24, 2.559, 4.698], [2.342, 10.337, 1.758], [1.236, 5.971, 0.135]], "Ba": [[6.456, 2.563, 1.265], [5.032, 6.561, 11.153], [11.153, 1.78, 1.799], [8.478, 8.993, 5.25], [8.7, 5.129, 2.327], [9.569, 10.702, 9.04]], "N": [[5.017, 1.171, 3.46], [0.724, 9.075, 5.301], [6.167, 4.187, 4.257], [2.935, 8.883, 2.661], [2.047, 5.404, 1.726], [8.373, 4.005, 10.551], [6.277, 2.312, 6.224], [2.446, 5.641, 10.068], [7.933, 2.134, 8.689], [3.938, 6.585, 3.805], [2.308, 2.745, 2.847], [5.192, 4.219, 9.231], [6.033, 9.09, 3.718], [10.46, 5.866, 5.829], [3.588, 9.198, 5.413], [7.34, 4.957, 7.449], [6.895, 8.757, 0.8]], "O": [[1.963, 6.934, 6.334], [0.793, 10.318, 1.017], [6.505, 11.122, 7.724], [9.932, 11.11, 3.533], [5.771, 7.144, 8.514], [0.668, 0.482, 7.918], [8.636, 7.789, 3.084], [8.986, 3.467, 5.813], [10.821, 4.252, 3.396], [7.467, 0.324, 10.723], [7.237, 0.035, 2.245], [2.199, 0.626, 9.879], [0.513, 2.789, 5.448], [4.241, 5.426, 6.682], [1.248, 7.693, 0.751], [9.85, 8.852, 0.209], [3.4, 0.4, 1.194], [8.663, 2.323, 2.637], [7.767, 9.039, 9.389], [10.73, 5.601, 0.127], [0.82, 6.898, 3.526], [8.085, 6.712, 10.272], [10.525, 2.89, 8.266], [3.55, 2.533, 5.406], [2.16, 3.083, 8.772], [7.381, 0.157, 4.738], [3.288, 2.942, 0.051], [1.994, 4.842, 4.748], [2.043, 0.002, 3.429], [4.73, 4.433, 1.793], [2.698, 9.53, 7.972], [8.39, 7.519, 7.208], [10.795, 1.757, 10.423], [0.517, 9.426, 9.54], [5.006, 1.088, 9.89], [6.382, 6.429, 2.261], [9.068, 0.757, 6.612], [10.0, 5.693, 8.618]], "Sr": [[10.634, 8.93, 2.641], [1.014, 5.189, 7.986], [0.053, 0.413, 5.543], [5.022, 9.244, 7.499], [4.21, 2.211, 7.629]]}}, "structure_relaxed_by_dft": {"cubic_cell_side_angstrom": 11.228, "positions_angstrom": {"Al": [[4.355, 8.386, 3.933], [1.667, 10.526, 8.841], [3.073, 3.886, 1.611], [3.299, 1.235, 2.922], [1.047, 5.118, 3.2], [5.476, 5.459, 7.844], [3.552, 1.207, 10.865], [7.224, 0.849, 6.402], [6.011, 10.929, 3.613], [9.173, 2.389, 7.235], [7.106, 3.827, 9.051], [2.187, 8.698, 6.512], [7.471, 7.432, 8.685], [0.349, 8.975, 11.153], [7.102, 3.908, 5.838], [2.082, 3.092, 4.676], [3.226, 5.974, 5.37], [9.425, 2.67, 9.794], [5.278, 5.412, 3.193], [9.081, 5.888, 7.11], [8.238, 8.333, 10.929], [3.335, 4.054, 9.806], [0.818, 1.888, 9.008], [10.511, 4.108, 5.13], [7.125, 10.495, 0.742], [9.41, 5.474, 10.217], [2.205, 9.646, 4.264], [6.964, 8.079, 2.513], [6.701, 0.823, 9.276], [0.427, 7.14, 5.27], [8.438, 0.794, 3.38], [2.321, 7.149, 2.421], [5.204, 2.586, 4.716], [2.315, 10.336, 1.767], [1.25, 5.967, 0.122]], "Ba": [[6.459, 2.597, 1.259], [4.981, 6.581, 11.137], [11.112, 1.784, 1.789], [8.494, 9.029, 5.26], [8.702, 5.169, 2.306], [9.578, 10.62, 8.949]], "N": [[4.992, 1.191, 3.49], [0.696, 9.065, 5.319], [6.148, 4.202, 4.258], [2.903, 8.882, 2.666], [2.04, 5.402, 1.719], [8.378, 3.983, 10.538], [6.249, 2.328, 6.232], [2.473, 5.61, 10.058], [7.948, 2.12, 8.67], [3.904, 6.591, 3.77], [2.305, 2.757, 2.855], [5.195, 4.166, 9.205], [6.006, 9.101, 3.727], [10.414, 5.861, 5.79], [3.557, 9.191, 5.405], [7.328, 4.954, 7.444], [6.886, 8.769, 0.81]], "O": [[1.933, 6.927, 6.316], [0.775, 10.319, 1.012], [6.469, 11.139, 7.73], [9.895, 11.095, 3.529], [5.747, 7.111, 8.526], [0.714, 0.461, 7.894], [8.615, 7.806, 3.098], [8.962, 3.454, 5.807], [10.799, 4.244, 3.377], [7.59, 0.312, 10.713], [7.2, 0.071, 2.246], [2.283, 0.598, 9.847], [0.491, 2.794, 5.439], [4.236, 5.477, 6.657], [1.261, 7.694, 0.729], [9.831, 8.849, 0.179], [3.394, 0.398, 1.222], [8.655, 2.337, 2.649], [7.707, 9.025, 9.369], [10.731, 5.594, 0.119], [0.806, 6.901, 3.515], [8.09, 6.701, 10.257], [10.543, 2.859, 8.248], [3.522, 2.554, 5.444], [2.188, 3.044, 8.75], [7.351, 0.172, 4.742], [3.298, 2.926, 0.055], [1.972, 4.85, 4.741], [2.015, 0.005, 3.441], [4.717, 4.45, 1.782], [2.745, 9.487, 7.98], [8.375, 7.52, 7.205], [10.812, 1.72, 10.4], [0.538, 9.412, 9.517], [5.085, 1.072, 9.991], [6.368, 6.447, 2.26], [9.056, 0.742, 6.592], [9.999, 5.673, 8.593]], "Sr": [[10.609, 8.932, 2.628], [1.044, 5.145, 7.96], [0.052, 0.413, 5.518], [5.066, 9.193, 7.438], [4.193, 2.019, 7.634]]}}, "run_times": ["melt and quench on the learned potential PET-MAD-S 1.6 (with VASP's single points, to correct its pressure), 6 runs (101 atoms): 5,353 to 6,092 s each on 4 vCPUs (AMD EPYC).", "r²SCAN+rVV10 relaxation in VASP, 6 runs (101 atoms): 281 to 743 s each on 16 vCPUs (AMD EPYC, Intel Xeon).", "r²SCAN response to a field in VASP, 4 runs (101 atoms): 1,222 to 1,414 s each on 16 vCPUs (AMD EPYC, Intel Xeon).", "r²SCAN+rVV10 force constants in VASP, 4 runs (101 atoms): 547 to 666 s each on 16 vCPUs (AMD EPYC).", "r²SCAN+rVV10 elastic constants in VASP, 6 runs (101 atoms): 837 to 1,368 s each on 16 vCPUs (AMD EPYC, Intel Xeon).", "HSE06 levels in VASP, 4 runs (101 atoms): 137 to 251 s each on 16 vCPUs (AMD EPYC, Intel Xeon).", "r²SCAN optical spectrum in VASP, 4 runs (101 atoms): 620 to 993 s each on 16 vCPUs (AMD EPYC)."]}